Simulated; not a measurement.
{"formula": "GdAlCO", "space_group": "R-3m", "property": "effective masses", "method": {"name": "r²SCAN without spin–orbit coupling or phonons, as the bare bands' conductivity masses, averaged over each edge's carriers at 300 K", "program": "The DFT code and BoltzTraP2 26.3.1", "known_error": "We have no test on magnets, whose masses depend strongly on the functional."}, "notes": ["A carrier's mass is the harmonic mean over directions.", "The distance to the next band is the least at one k-point, among the states within 0.1 eV of the edge.", "A density-of-states mass is that of one band with both spins which would hold as many carriers.", "Spin–orbit coupling on its heavy atoms can change the masses markedly.", "The moments are held in their order, which a real crystal may have lost at 300 K. Another order, even of nearly the same energy, can halve or double a heavy mass.", "The magnetic cell is 4 times as large as the crystal's primitive cell. That folds the bands, so the next band can be the same one, brought from another wavevector.", "The remaining notes are on the crystal's structure and ground state.", "r²SCAN can choose the wrong magnetic order, or give one to a crystal that really has none."], "caution": "Some of these results are doubtful; see the notes after them.", "structure": {"cell": {"a": 3.502, "c": 31.165}, "sites": [["Gd", "3a", 0, 0, 0], ["Gd", "3b", 0, 0, 0.5], ["Al", "6c", 0, 0, 0.2407], ["C", "6c", 0, 0, 0.1143], ["O", "6c", 0, 0, 0.2988]], "relaxed_in": "r²SCAN", "starting_structure": "a calculated one from the Open Quantum Materials Database"}, "values": {"electron_mass_mₑ": 0.36, "electron_masses_by_direction_mₑ": {"in the ab plane": 0.25, "along c": 3.5}, "electron_density_of_states_mass_mₑ": 0.82, "effective_density_of_conduction_states_at_300_K_per_cm3": 1.9e+19, "distance_to_the_next_conduction_band_of_its_spin_eV": 0.0, "distance_to_the_conduction_bottom_of_the_other_spin_eV": 0.47, "hole_mass_mₑ": 0.53, "hole_masses_by_direction_mₑ": {"in the ab plane": 0.36, "along c": 37}, "hole_density_of_states_mass_mₑ": 1.0, "effective_density_of_valence_states_at_300_K_per_cm3": 2.6e+19, "distance_to_the_next_valence_band_of_its_spin_eV": 0.0, "distance_to_the_valence_top_of_the_other_spin_eV": 0.45}, "ground_state": {"method": "r²SCAN", "program": "dft", "energy_above_hull_meV_per_atom": 32, "magnetic_order": "ferrimagnetic"}, "notes_on_the_results": {"notes": ["Two bands of one spin meet at the valence top, to within 5 meV.", "The gap of these bands, 0.35 eV, is well under HSE06's, 0.77, so a light band's mass is probably too light.", "The remaining notes are on the crystal's structure and ground state.", "In r²SCAN, a gap as narrow as this crystal's is often half the real one, or less."]}, "run_times": {"this_property": ["r²SCAN single point with band energies, 9 runs (32 atoms, 90 k-points, spin-polarised): from 2.1 min (bands at 160 k-points) to 5.2 min (bands at 136 k-points) on 16 vCPUs (Intel Xeon), summing to 26 min.", "BoltzTraP2, band interpolation and Boltzmann transport (32 atoms, 8 bands, 571 irreducible k-points): 7 s on 4 vCPUs (AMD EPYC).", "Together these used 7.0 vCPU-hours."]}}